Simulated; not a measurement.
{"formula": "BaGeN2", "space_group": "Cmce", "property": "Seebeck coefficient against doping and temperature", "of": {"carriers": "holes"}, "method": {"name": "Boltzmann equation at a constant relaxation time, on r²SCAN's bands with spin–orbit coupling", "program": "The DFT code and BoltzTraP2 26.3.1", "known_error": "In our only tests with gaps over 1 eV in r²SCAN, on three oxides and TiCoSb, whose gaps reach 2.2 eV, it fell short of all 14 measured coefficients, typically by a third."}, "notes": ["BoltzTraP2 interpolated the bands from 155 k-points that symmetry leaves distinct, and misses further points near the edges by about 1 meV.", "Each mass is that of one parabolic band with as many holes and the same conductivity or Seebeck coefficient.", "While one sign of carrier conducts, the coefficient depends on how the relaxation time changes with energy, and not on its length. The second set of values has scattering in proportion to the density of states, which in doped crystals missed measurements by more, nearly always falling short, and sometimes had the wrong sign.", "Doping only moves the Fermi level in the static crystal's bands, which is crude at 10²¹ per cm³. Phonon drag and polarons are left out, and whether the crystal can be so doped or so heated isn't calculated.", "The remaining notes are on the crystal's structure and ground state.", "The gap in r²SCAN is typically 20 to 30% too narrow, by our tests."], "caution": "Some of these results are doubtful; see the notes after them.", "values": {"net_doping_per_cm3": [1e+18, 1e+19, 1e+20, 1e+21], "seebeck_coefficient_microvolt_per_K": {"300 K": [590, 392, 203, 73], "600 K": [700, 503, 309, 154], "900 K": [778, 580, 384, 206]}, "seebeck_coefficient_with_scattering_by_density_of_states_microvolt_per_K": {"300 K": [525, 330, 153, 5], "600 K": [622, 424, 230, 58], "900 K": [684, 486, 289, 108]}, "seebeck_coefficient_by_axis_microvolt_per_K": {"a": {"300 K": [584, 386, 197, 73], "600 K": [693, 495, 302, 147], "900 K": [766, 568, 372, 194]}, "b": {"300 K": [527, 330, 147, 141], "600 K": [702, 505, 321, 204], "900 K": [820, 622, 428, 258]}, "c": {"300 K": [602, 404, 213, 72], "600 K": [710, 512, 317, 161], "900 K": [789, 591, 395, 217]}}, "conductivity_over_relaxation_time_1e18_per_ohm_m_s": {"300 K": [0.02, 0.2, 1.9, 15], "600 K": [0.016, 0.16, 1.6, 13], "900 K": [0.013, 0.13, 1.3, 12]}, "conductivity_over_relaxation_time_by_axis_1e18_per_ohm_m_s": {"a": {"300 K": [0.035, 0.34, 3.3, 23], "600 K": [0.027, 0.26, 2.6, 21], "900 K": [0.021, 0.21, 2.0, 18]}, "b": {"300 K": [0.0014, 0.014, 0.11, 0.61], "600 K": [0.00086, 0.0086, 0.081, 0.73], "900 K": [0.00078, 0.0078, 0.077, 0.76]}, "c": {"300 K": [0.025, 0.25, 2.5, 20], "600 K": [0.022, 0.22, 2.1, 19], "900 K": [0.018, 0.18, 1.8, 17]}}, "fermi_level_below_the_valence_band_top_eV": {"300 K": [-0.11, -0.05, 0.02, 0.15], "600 K": [-0.29, -0.17, -0.04, 0.11], "900 K": [-0.5, -0.32, -0.14, 0.06]}, "conductivity_mass_in_electron_masses": {"300 K": [1.4, 1.4, 1.4, 1.9], "600 K": [1.7, 1.7, 1.8, 2.1], "900 K": [2.1, 2.1, 2.2, 2.4]}, "seebeck_mass_in_electron_masses": {"300 K": [2.1, 2.1, 2.1, 2.5], "600 K": [2.5, 2.5, 2.5, 3.2], "900 K": [3.0, 3.0, 3.1, 3.4]}, "highest_power_factor_over_relaxation_time_1e10_W_per_m_K2_s": {"300 K": 8.6, "600 K": 32, "900 K": 50}, "doping_at_that_power_factor_per_cm3": {"300 K": 2e+20, "600 K": 1e+21, "900 K": 1e+21}, "seebeck_coefficient_at_that_power_factor_microvolt_per_K": {"300 K": 154, "600 K": 154, "900 K": 206}, "gap_of_these_bands_eV": 2.7}, "structure": {"cell": {"a": 5.807, "b": 11.868, "c": 7.701}, "sites": [["Ba", "8f", 0, 0.1715, 0.0714], ["Ge", "8f", 0, 0.0554, 0.6453], ["N", "8e", 0.25, 0.3775, 0.25], ["N", "8f", 0, 0.1004, 0.4066]], "relaxed_in": "r²SCAN", "starting_structure": "a calculated one from the Open Quantum Materials Database"}, "ground_state": {"method": "r²SCAN", "program": "dft", "energy_above_hull_meV_per_atom": 0, "magnetic_order": "none"}, "notes_on_the_results": {"notes": ["The bands have a gap of 2.70 eV, against a gap of 2.70 eV without spin–orbit coupling.", "Within 0.3 eV of their top, the valence bands have maxima at Γ (one valley), at the zone-boundary point k = (0, 1, 0) (one valley, 0.16 eV lower) and at a point near k = (0.21, 0.99, 0) (2 valleys, 0.21 eV lower). Here k is in the reciprocal axes of the conventional cell. Valleys with a barrier of under 15 meV between them count as one.", "The values without an axis are for grains of all orientations side by side. It can conduct under 5% as well along b as it does at best, so the coefficient there is of little use.", "The highest power factor is sought among the dopings of 10¹⁷ to 10²¹ per cm³ that give the coefficient the carriers' own sign, and leave the Fermi level within 0.5 eV of the gap. At 600 and 900 K it is still rising at one of those limits."]}, "run_times": {"this_property": ["r²SCAN+SOC single point with band energies, 3 runs (16 atoms, 45 k-points): from 18 s (bands at 29 k-points) to 49 s (bands at 117 k-points) on 16 vCPUs (AMD EPYC), summing to 88 s.", "BoltzTraP2, band interpolation and Boltzmann transport (16 atoms, 13 bands, 155 irreducible k-points): 6 s on 4 vCPUs (AMD EPYC).", "BoltzTraP2, band interpolation and search for valleys (16 atoms, 13 bands, 155 irreducible k-points): 3 s on 4 vCPUs (AMD EPYC).", "Together these used 24 vCPU-minutes."]}}